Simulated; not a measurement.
{"formula": "Ni2GeO4", "space_group": "Fd-3m", "property": "altermagnetism and spin splitting", "method": {"name": "r²SCAN+U (U = 2.4 eV on Ni)", "program": "dft", "known_error": "Its classing of a given order agreed with a second analysis for all 137 antiferromagnets in our tests, so it is as sure as the calculated order and structure."}, "notes": ["These values belong to the calculated collinear order, which may well not be the real one, and another order would have others.", "The remaining notes are on the crystal's structure and ground state.", "In our tests on oxides of divalent Mn or Ni, the gap in r²SCAN with a U was mostly too narrow, by up to 1.8 eV.", "r²SCAN+U can choose the wrong magnetic order, or give one to a crystal that really has none."], "caution": "The crystal's structure or ground state is in some doubt; see the notes after the results.", "structure": {"origin_choice": 2, "cell": {"a": 8.239}, "sites": [["Ni", "16c", 0, 0, 0], ["Ge", "8b", 0.375, 0.375, 0.375], ["O", "32e", 0.2503, 0.2503, 0.2503]], "relaxed_in": "r²SCAN+U (U = 2.4 eV on Ni)", "starting_structure": "a calculated one from the Materials Project"}, "values": {"is_altermagnet": false, "largest_spin_moment_within_a_sphere_μB": 1.7, "best_other_order_less_best_altermagnet_meV_per_magnetic_atom": -12}, "measured": ["Measured: ordered moment 2.2 μB (spinel, for Ni, neutron diffraction)."], "ground_state": {"method": "r²SCAN+U", "program": "dft", "energy_above_hull_meV_per_atom": 0, "magnetic_order": "antiferromagnetic"}, "notes_on_the_results": {"notes": ["In the calculated order, spins are opposed in 1/3 of the Ni–Ni pairs at 2.91 Å. The real crystal's pattern can be another.", "It isn't an altermagnet, since a translation takes one spin's atoms to the other's, which makes the two spins' bands the same at every k-point. Of the orders that were searched, the best altermagnet lies 12 meV per Ni higher. That compares the best order of each sort on the structure and k-points of the search's rougher runs, and so leaves out what each gains by relaxing.", "The remaining notes are on the crystal's structure and ground state.", "Learned potentials relaxed some other structures of this formula and put them higher, and DFT didn't calculate them, so one may still be lower."]}}